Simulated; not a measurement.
{"formula": "Hg2NpO4", "space_group": "P-1", "property": "refractive index and optical absorption", "method": {"name": "r²SCAN+rVV10 by independent particles, moved to HSE06's gap, without excitons, local fields, phonons or spin–orbit coupling", "program": "dft", "known_error": "We have no test on magnets, and in our tests on 54 other crystals with direct gaps over 1.2 eV, it missed the refractive index measured below the gap by 3% on average."}, "notes": ["In a magnet one shift for all transitions is crude, and those within an ion's own shell, which colour many such crystals, are missing. Local fields would lower the index and the absorption most for light polarised perpendicular to its layers. In our tests on four layered semiconductors, that index less the one within the layers was 0.2 to 0.6 too high, so a large birefringence may be half the real one, and a small one many times too small or of the wrong sign. With Np, spin–orbit coupling could lower the edge by anything from almost nothing to about 1.2 eV, and no value from this spectrum is corrected for that. If p, d or f levels of Hg and Np form a band edge, spin–orbit coupling mixes them, which can brighten a weak or forbidden transition, though not one that parity forbids, and can shrink the spread between polarisations. r²SCAN+rVV10 misplaces the f levels of Np, so the transitions from or to them are unreliable.", "Spin–orbit coupling, which is left out, splits a partly filled f shell, and may change the gap and this spectrum markedly.", "The onsets share the error of HSE06's gap. We have no test on such magnets, and in our tests on four magnetic dioxides of actinides HSE06 missed the measured gap by 0.3 eV on average.", "The remaining notes are on the crystal's structure and ground state.", "A partly filled 5f shell has several states in r²SCAN, and a calculation can end in one that is up to 0.1 eV per atom above the lowest, with another gap and another ranking of the magnetic orders.", "The ground state's moments on neptunium are the spins alone, without the orbital moments that spin–orbit coupling brings. The real moments on neptunium, and their order, may be quite different, or they may vanish.", "r²SCAN puts the filled 5f levels of neptunium too high and the empty ones too low, so the real gap may be much wider than r²SCAN's, as it was by 1.5 to 2 eV in our tests of three dioxides.", "With spin–orbit coupling a gap in r²SCAN+rVV10 is usually too narrow, so it needn't be nearer the real one than the gap without.", "r²SCAN+rVV10 can choose the wrong magnetic order, or give one to a crystal that really has none."], "caution": "Some of these results are doubtful; see the notes after them.", "values": {"refractive_index_at_long_wavelengths": 2.54, "electronic_permittivity": 6.47, "refractive_index_at_589_nm": 2.96, "refractive_index_at_589_nm_by_polarisation": {"at 27° from b": 2.5, "at 43° from c": 3.08, "at 33° from a": 3.25}, "birefringence_at_long_wavelengths": 0.605, "birefringence_at_589_nm": 0.75, "abbe_number": null, "onset_of_direct_absorption_at_1_per_μm_eV": 2.11, "onset_above_band_gap_eV": 0.04, "onset_of_direct_absorption_at_10_per_μm_eV": 2.43, "direct_absorption_at_589_nm_per_μm": 0.79, "efficiency_of_an_ideal_solar_cell_0.5_μm_thick_by_direct_absorption_percent": 20.1}, "structure": {"cell": {"a": 3.419, "b": 5.402, "c": 6.819, "alpha": 97.54, "beta": 104.53, "gamma": 104.48}, "sites": [["Hg", "2i", 0.3069, 0.3414, 0.5924], ["Np", "1a", 0, 0, 0], ["O", "2i", 0.107, 0.9065, 0.2782], ["O", "2i", 0.413, 0.7605, 0.9157]], "relaxed_in": "r²SCAN+rVV10", "starting_structure": "a calculated one from the Alexandria database"}, "ground_state": {"method": "r²SCAN+rVV10", "program": "dft", "energy_above_hull_meV_per_atom": 14, "magnetic_order": "antiferromagnetic"}, "notes_on_the_results": {"notes": ["Every transition is moved up by 0.72 eV, which makes the least direct gap 2.08 eV, as in HSE06. That is also its band gap.", "The transition across r²SCAN+rVV10's least direct gap is weak: its Kane energy 2|p|²/m is 0.18 eV, as a mean over polarisations. The first transition at that point whose mean Kane energy is 1 eV or more lies 0.71 eV higher.", "Some polarisation reaches 1 per μm at 2.08 eV, and at 2.24 eV all of them do, a spread of 0.15 eV. The first polarisation lies at 29° from c and the last at 40° from b, 88° apart.", "Up to 9 eV, the mean ε₂, smoothed by 0.1 eV, has a peak of 7.0 at 6.1 eV.", "Light of 589 nm lies above the direct gap, so the index there is the real part of a complex one, which we haven't tested and which can change fast with the wavelength. The mean index rises by 0.0610 from 656 to 486 nm, for an Abbe number of 32.2, which doesn't count, since the crystal absorbs at or near those wavelengths.", "Sunlight (AM1.5G) offers 12.9 mA/cm² above the band gap of 2.08 eV, of which a film 500 nm thick on a mirror, with no reflection at its front, absorbs 12.3. With only the radiative loss of a perfect absorber with that gap, a film's efficiency would be 20.1%."]}, "run_times": {"this_property": ["HSE06 single point with band energies, 2 runs (14 atoms, 36 k-points, bands at 8 k-points, spin-polarised): 5.6 to 5.8 min each on 16 vCPUs (AMD EPYC).", "PBEsol+U single point, 2 runs (14 atoms, 18 k-points, spin-polarised): 9 to 14 s each on 4 vCPUs (AMD EPYC).", "PBEsol+U search for the lowest filling of the orbitals (14 atoms, 18 k-points, spin-polarised, light settings): 5 s on 4 vCPUs (AMD EPYC 9R45).", "r²SCAN+rVV10 single point with independent-particle optics, 2 runs (14 atoms, 189 k-points, spin-polarised): 46 s (1 k-point for the optics, 44 empty bands) and 12 min (72 empty bands, k·p interpolation between the k-points) on 16 vCPUs (AMD EPYC).", "Together these used 6.5 vCPU-hours."]}}